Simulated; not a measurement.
{"formula": "Ta8NbMo2", "space_group": "C2/m", "property": "Bader charges", "method": {"name": "r²SCAN, with Bader's analysis of the density", "program": "our DFT code", "known_error": "In our tests on over 100 crystals, our DFT code's and VASP's mean charges of an element differed by 0.01 e in the median, and by about 0.3 e at most, in perchlorates, where our DFT code's match a calculation with all the electrons."}, "notes": ["Sites are numbered by element in the order of the structure's list, and are given only where an element's atoms differ by 0.05 e or more.", "A Bader charge is not an oxidation state: in a salt it's usually smaller, and in an alloy it also counts how the atoms share the space.", "Our own script averages the atoms' charges, and gives any maximum of the density on a bond between two like atoms of a non-metal or metalloid to those atoms.", "Electrons between the atoms, as in an electride, count as an atom's unless the density has a maximum there.", "The values leave out spin–orbit coupling."], "values": {"mean_charges_e": {"Ta": 0.15, "Nb": 0.14, "Mo": -0.66}, "charges_of_unlike_sites_e": {"Ta1": 0.23, "Ta2": 0.08, "Ta3": 0.23, "Ta4": 0.04}, "mean_basin_volumes_Å3": {"Ta": 17.4, "Nb": 16.7, "Mo": 18.3}}, "structure": {"cell": {"a": 13.45, "b": 4.651, "c": 7.077, "beta": 119.37}, "sites": [["Ta", "4i", 0.0953, 0, 0.4571], ["Ta", "4i", 0.1819, 0, 0.9224], ["Ta", "4i", 0.3599, 0, 0.8067], ["Ta", "4i", 0.4495, 0, 0.2727], ["Nb", "2a", 0, 0, 0], ["Mo", "4i", 0.2746, 0, 0.3638]], "relaxed_in": "r²SCAN", "starting_structure": "a calculated one from the Alexandria database"}, "ground_state": {"method": "r²SCAN", "program": "our DFT code", "energy_above_hull_meV_per_atom": 11, "magnetic_order": "none"}, "run_times": {"this_property": ["Our DFT code, r²SCAN single point with Bader charges (11 atoms, 525 k-points): 25 s on 16 vCPUs (AMD EPYC)."]}}